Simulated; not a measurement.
{"formula": "K3SbS4", "space_group": "Cmc2_1", "property": "piezoelectric response", "method": {"name": "r²SCAN+rVV10, from the Berry phases and stresses of strained cells, the Born charges and the vibrations at Γ, at 0 K, with the response to a field in r²SCAN", "program": "dft", "known_error": "In our tests of r²SCAN on three crystals like wurtzite, d₃₃ was 2 to 20% from the measured one, and a soft crystal's coefficients, or those whose electrons' and atoms' parts largely cancel, can be much further off."}, "notes": ["The coefficients are the independent ones of one domain, in Voigt's notation, with x along a and y in the plane of a and b. e is for a held strain, and d for a free crystal. Both change sign in the inverted crystal.", "The values leave out spin–orbit coupling.", "The remaining notes are on the crystal's structure and ground state.", "The gap in r²SCAN+rVV10 is typically 20 to 30% too narrow, by our tests."], "caution": "Some of these results are doubtful; see the notes after them.", "values": {"largest_longitudinal_e_C_per_m2": 0.45, "largest_longitudinal_d_pC_per_N": null, "largest_shear_d_pC_per_N": null, "size_of_hydrostatic_d_pC_per_N": 1.8, "largest_longitudinal_g_mV_m_per_N": null, "largest_thickness_coupling_k2_percent": 11.3, "largest_shear_thickness_coupling_k2_percent": null, "largest_clamped_film_e31f_C_per_m2": null, "largest_harvesting_figure_GPa": null, "e_C_per_m2": {"e15": -0.44, "e24": 0.22, "e31": -0.31, "e32": 0.14, "e33": 0.04}, "d_pC_per_N": null, "elastic_constants_GPa": {"C11": 32.0, "C12": 15.5, "C13": 10.3, "C22": 31.2, "C23": 7.3, "C33": 44.7, "C44": 8.2, "C55": 0.8, "C66": 5.3}}, "structure": {"cell": {"a": 10.585, "b": 11.229, "c": 7.64}, "sites": [["K", "4a", 0, 0.2026, 0], ["K", "8b", 0.2235, 0.4698, 0.0091], ["Sb", "4a", 0, 0.2552, 0.5009], ["S", "4a", 0, 0.07, 0.356], ["S", "4a", 0, 0.4106, 0.294], ["S", "8b", 0.1808, 0.2707, 0.6776]], "relaxed_in": "r²SCAN+rVV10", "starting_structure": "a measured one from the Crystallography Open Database"}, "ground_state": {"method": "r²SCAN+rVV10", "program": "dft", "energy_above_hull_meV_per_atom": 0, "magnetic_order": "none"}, "notes_on_the_results": {"notes": ["Strain coefficients, for a free crystal, as calculated but too unsure to count: d₁₅ = −562, d₂₄ = 27.4, d₃₁ = −16.2, d₃₂ = 11.8 and d₃₃ = 2.6 pC/N.", "The longitudinal e is largest in size along (x, y, z) = (0.82, 0.00, 0.57), at −0.45 C/m². Of that, −0.20 comes from the electrons with the atoms held, and −0.25 from the atoms' shifts, to which the vibration at 68 cm⁻¹ (82% K and 12% Sb, by kinetic energy) gives −0.19.", "A plate's most nearly longitudinal thickness vibration has a coupling k² of up to 11.3%, with the plate's normal along (x, y, z) = (0.80, 0.00, 0.60). Along it, the static permittivity with the cell held is 7.2, and the stiffness against stretching is 24 GPa. A shear thickness vibration's k² is too unsure to count as a result, since a small error in the forces would change it by more than a quarter.", "A clamped film's transverse coefficient e₃₁,f is too unsure to count as a result, since a small error in the forces would change it by more than a quarter.", "The strain coefficients d are too unsure to count one by one, since together they would change by more than a quarter with C₁₁, C₂₂, … C₆₆ each 1 GPa stiffer and the vibrations stiffer by their likely error. Most of that change comes from the elastic constants. So stiffened, the largest longitudinal d would be 54.8 pC/N, a plate's largest voltage coefficient g would be 560 mV m/N and the largest shear coefficient would be 129 pC/N. The hydrostatic coefficient, which is the polarisation that an equal pressure on all sides gives, is less sensitive, and is 1.8 pC/N in size. For a field along the polar axis, in whichever sense gives the larger result, the least of the three principal strain coefficients is −11.8 pC/N.", "Those oversensitive figures came out as follows: the shear k² 78.9%, e₃₁,f 1.63 C/m², e₃₁,f²/ε 17.2 GPa, the largest longitudinal d 222.1 pC/N, a plate's largest g 1081.7 mV m/N and the largest shear coefficient 562.3 pC/N.", "The stiffness against its softest strain is too small, or too uncertain, to tell whether the structure is mechanically stable."]}, "run_times": {"this_property": ["r²SCAN+rVV10 finite-difference Γ-point phonons with their ground state (16 atoms, 32 k-points): 89 s on 16 vCPUs (AMD EPYC).", "r²SCAN DFPT permittivity and Born charges with their ground state (16 atoms, 32 k-points, further k-points of its own for the field's response): 96 s on 4 vCPUs (Intel Xeon Platinum 8488C).", "r²SCAN+rVV10 single point with Berry-phase polarisation (16 atoms, 4×4×4 k-mesh): 25 s on 4 vCPUs (AMD EPYC).", "r²SCAN+rVV10 single point with Berry-phase polarisation, 6 runs (16 atoms, 4×4×4 k-mesh): 11 to 15 s each on 16 vCPUs (AMD EPYC), summing to 78 s.", "Together these used 53 vCPU-minutes."]}}